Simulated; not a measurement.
{"formula": "C16H20N2O2", "space_group": "P2_1", "property": "Bader charges", "method": {"name": "r²SCAN+rVV10, with Bader's analysis of the density", "program": "our DFT code", "known_error": "In our tests on over 100 crystals, our DFT code's and VASP's mean charges of an element differed by 0.01 e in the median, and by about 0.3 e at most, in perchlorates, where our DFT code's match a calculation with all the electrons."}, "notes": ["Sites are numbered by element in the order of the structure's list, and are given only where an element's atoms differ by 0.05 e or more.", "A Bader charge is not an oxidation state: in a salt it's usually smaller, and in an alloy it also counts how the atoms share the space.", "Our own script averages the atoms' charges, and gives any maximum of the density on a bond between two like atoms of a non-metal or metalloid to those atoms.", "The remaining notes are on the crystal's structure and ground state.", "In a crystal of molecules, the gap in r²SCAN+rVV10 was typically 35 to 45% narrower than by G₀W₀ in our tests."], "values": {"mean_charges_e": {"C": 0.21, "H": 0.04, "O": -1.25, "N": -0.91}, "charges_of_unlike_sites_e": {"C1": -0.06, "C2": 1.53, "C3": -0.05, "C4": -0.02, "C5": -0.05, "C6": -0.07, "C7": -0.05, "C8": 0.37, "C9": 0.37, "C10": -0.02, "C11": -0.03, "C12": -0.06, "C13": -0.01, "C14": 0.02, "C15": 1.54, "C16": 0.01, "H1": 0.06, "H2": 0.02, "H3": 0.05, "H4": 0.02, "H5": 0.1, "H6": 0.05, "H7": 0.07, "H8": 0.05, "H9": 0.01, "H10": 0.05, "H11": 0.05, "H12": 0.01, "H13": 0.06, "H14": 0.03, "H15": 0.03, "H16": 0.01, "H17": 0.05, "H18": 0.08, "H19": 0.03, "H20": 0.05}, "mean_basin_volumes_Å3": {"C": 8.9, "H": 6.4, "O": 18.7, "N": 9.9}}, "structure": {"cell": {"a": 5.93, "b": 8.041, "c": 14.474, "beta": 100.14}, "sites": [["C", "2a", 0.0313, -0.0039, 0.0459], ["C", "2a", -0.0173, 0.9707, 0.7144], ["C", "2a", -0.0034, 0.4042, 0.8755], ["C", "2a", 0.0042, 0.1294, 0.5185], ["C", "2a", 0.0072, 0.8018, 0.7628], ["C", "2a", 0.1422, 0.5, 0.0326], ["C", "2a", 0.2007, 0.3184, 0.8758], ["C", "2a", 0.2161, 0.0953, 0.592], ["C", "2a", 0.2419, 0.7335, 0.7499], ["C", "2a", 0.3191, 0.2567, 0.6356], ["C", "2a", 0.3466, 0.4132, 0.0339], ["C", "2a", 0.3746, 0.3239, 0.9539], ["C", "2a", 0.3949, 0.9888, 0.5527], ["C", "2a", 0.4252, 0.7389, 0.8382], ["C", "2a", 0.4377, 0.835, 0.6134], ["C", "2a", 0.4697, 0.9133, 0.8799], ["H", "2a", -0.0089, 0.813, 0.8365], ["H", "2a", 0.075, 0.5138, 0.5104], ["H", "2a", 0.0575, 0.2005, 0.4617], ["H", "2a", 0.1216, 0.7004, 0.4512], ["H", "2a", 0.1342, 0.2252, 0.2727], ["H", "2a", 0.1394, 0.8971, 0.1853], ["H", "2a", 0.1193, 0.5713, 0.094], ["H", "2a", 0.1885, 0.0645, 0.0448], ["H", "2a", 0.1916, 0.3256, 0.6661], ["H", "2a", 0.2233, 0.2458, 0.8151], ["H", "2a", 0.2301, 0.6071, 0.7219], ["H", "2a", 0.3108, 0.9628, 0.8979], ["H", "2a", 0.3344, 0.9529, 0.4799], ["H", "2a", 0.3722, 0.3329, 0.5808], ["H", "2a", 0.3702, 0.655, 0.8895], ["H", "2a", 0.4161, 0.1879, 0.1788], ["H", "2a", 0.4693, 0.2321, 0.6892], ["H", "2a", 0.4447, 0.5556, 0.4452], ["H", "2a", 0.4784, 0.4961, 0.1726], ["H", "2a", 0.4666, 0.7571, 0.0469], ["O", "2a", 0.1663, 0.5757, 0.283], ["O", "2a", 0.4275, 0.2211, 0.3929], ["N", "2a", 0.1581, 0.9843, 0.6666], ["N", "2a", 0.2985, 0.8441, 0.6769]], "relaxed_in": "r²SCAN+rVV10", "starting_structure": "a measured one from the Crystallography Open Database"}, "ground_state": {"method": "r²SCAN+rVV10", "program": "our DFT code", "energy_above_hull_meV_per_atom": 155, "magnetic_order": "none"}, "notes_on_the_results": {"notes": ["The basins leave out 4% of the cell, where the density is under 0.001 electrons per bohr³.", "The remaining notes are on the crystal's structure and ground state.", "Its volume ends 8% smaller than in the measured structure from which it began. The calculation leaves out thermal and zero-point expansion."]}, "run_times": {"this_property": ["Our DFT code, r²SCAN+rVV10 single point with Bader charges (80 atoms, 60 k-points): 99 s on 16 vCPUs (Intel Xeon)."]}}